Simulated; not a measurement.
{"formula": "Cs2SnAs2O6", "space_group": "P-3m1", "property": "refractive index and optical absorption", "method": {"name": "r²SCAN by independent particles, moved to HSE06's gap, without excitons, local fields, phonons or spin–orbit coupling", "program": "dft", "known_error": "In our tests on 54 crystals with direct gaps over 1.2 eV, it missed the refractive index measured below the gap by 3% on average, while Abbe numbers were about a quarter too high, and absorption near the edge was often only half the measured."}, "notes": ["The onsets share the error of HSE06's gap. In our tests on 150 semiconductors to which it gave 1 to 4 eV, HSE06 missed the measured gap by 0.3 eV on average, and was up to about 1 eV too narrow in ionic ones.", "The remaining notes are on the crystal's structure and ground state.", "The gap in r²SCAN is typically 20 to 30% too narrow, by our tests."], "structure": {"cell": {"a": 5.618, "c": 7.396}, "sites": [["Cs", "2d", "1/3", "2/3", 0.3854], ["Sn", "1a", 0, 0, 0], ["As", "2d", "1/3", "2/3", 0.9366], ["O", "6i", 0.171, 0.829, 0.8247]], "relaxed_in": "r²SCAN", "starting_structure": "a calculated one, made by putting other elements into a structure from the Materials Project or the Crystallography Open Database and relaxing it with the learned potential PET-OMat"}, "values": {"refractive_index_at_long_wavelengths": 1.85, "electronic_permittivity": 3.41, "refractive_index_at_589_nm": 1.88, "refractive_index_at_589_nm_by_polarisation": {"across c": 1.9, "along c": 1.84}, "birefringence_at_long_wavelengths": 0.053, "birefringence_at_589_nm": 0.059, "abbe_number": 34, "onset_of_direct_absorption_at_1_per_μm_eV": 4.32, "onset_above_band_gap_eV": 0.62, "onset_of_direct_absorption_at_10_per_μm_eV": 5.14, "direct_absorption_at_589_nm_per_μm": 0, "efficiency_of_an_ideal_solar_cell_0.5_μm_thick_by_direct_absorption_percent": 0.0}, "ground_state": {"method": "r²SCAN", "program": "dft", "energy_above_hull_meV_per_atom": 11, "magnetic_order": "none"}, "notes_on_the_results": {"notes": ["Every transition is moved up by 0.83 eV, which makes the least direct gap 4.27 eV, as in HSE06. The band gap in HSE06 is 3.70 eV, and without phonons nothing is absorbed between the two.", "The transition across r²SCAN's least direct gap, at A, is forbidden or nearly so: its Kane energy 2|p|²/m is under 0.01 eV. The first transition at that point whose mean Kane energy is 1 eV or more lies 1.16 eV higher.", "Some polarisation reaches 1 per μm at 4.28 eV, and at 4.98 eV all of them do, a spread of 0.71 eV. By axis, it is first reached at 4.98 eV across c and 4.28 eV along c.", "Up to 11 eV, the mean ε₂, smoothed by 0.1 eV, has peaks of 1.1 at 5.2 eV, 3.1 at 6.4 eV, 3.6 at 7.5 eV and 4.3 at 9.1 eV."]}, "run_times": {"this_property": ["HSE06 single point with band energies, 2 runs (11 atoms, 48 k-points): 12 s (bands at 1 k-point) and 29 s (bands at 4 k-points) on 16 vCPUs.", "r²SCAN single point with independent-particle optics (11 atoms, 100 k-points, 90 bands, k·p interpolation between the k-points): 49 s on 4 vCPUs (Intel Xeon).", "r²SCAN single point with independent-particle optics (11 atoms, 100 k-points, 1 k-point for the optics, 20 empty bands): 14 s on 4 vCPUs (Intel Xeon).", "Together these used 15 vCPU-minutes."]}}